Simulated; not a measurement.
{"formula": "Ba2ZnF7", "space_group": "C2/c", "property": "orbital make-up of the electronic states", "method": {"name": "r²SCAN, with Löwdin's projections of the states", "program": "our DFT code", "known_error": "In our tests on 61 crystals, our DFT code and VASP agreed within 0.05 eV on a centre and 1 point on a share nine times in ten, but another choice of orbitals often changes a share by 10 to 60% of itself, and typically moves a centre by 0.1 eV, or by 0.3 for an early metal's d and 0.7 for a metal's p."}, "notes": ["Our DFT code projects the states on free atoms' orbitals, made orthogonal by Löwdin's method, and our own script averages over energy, so counts and shares are approximate.", "A shell's centre is the mean energy of the middle 80% of its filled states, over all its element's atoms, and its marks are the means around their 10% and 90% points. Its count includes its share of the bonds, so a formally empty shell has one too.", "What a shell has below the lowest energy that is counted, as in the 2s bands of N, O and F, is left out, so its count can be short.", "In our tests against measurement (in arXiv:1505.05245 and arXiv:2007.11150), r²SCAN put the d states of Zn and Cd 1.6 to 3.2 eV too high.", "Energies are from the Fermi level, and states are counted down to −12 eV, or −17 for Ba 5p and Zn 3d. A shell may have gaps between its marks, so its centre is a mean and needn't be a level. Weight in a distant band can pull a mark far out, and the centre too.", "Densities of states are of both spins, and are converged to about 5%, except beside narrow peaks and in dips. Those at the Fermi level are averaged over about 0.1 eV, so beside a steep edge they take in its tail.", "The rest of the states lies in shells that aren't named, such as most elements' outer s, or in no orbital, as between the atoms. Most metals' empty p shells aren't projected on, so their neighbours' counts and shares take in part of that weight.", "The empty d shell of Ba is projected on for the shares, and not for the counts.", "The d shell of Ba is wide enough to take in part of the neighbours' states, so its weight at the Fermi level can be too high.", "These states are calculated without spin–orbit coupling, which would split Ba 5p.", "The remaining notes are on the crystal's structure and ground state.", "Without a U, r²SCAN can turn an insulating oxide or halide with moments into a metal.", "r²SCAN can give a metal moments that are too large, or that the real one lacks, and can choose the wrong order."], "structure": {"cell": {"a": 11.606, "b": 9.198, "c": 7.232, "beta": 125.48}, "sites": [["Ba", "8f", 0.1625, 0.1434, 0.1848], ["Zn", "4e", 0, 0.5105, 0.25], ["F", "4e", 0, 0.9696, 0.25], ["F", "8f", 0.0516, 0.3704, 0.4742], ["F", "8f", 0.146, 0.356, 0.9212], ["F", "8f", 0.2357, 0.1092, 0.6057]], "relaxed_in": "r²SCAN", "starting_structure": "a calculated one from the Alexandria database"}, "values": {"filled_shells": {"Ba 5p": {"electrons_per_atom": 5.9, "centre_eV": -8.43, "lower_mark_eV": -8.6, "upper_mark_eV": -7.0}, "Zn 3d": {"electrons_per_atom": 9.8, "centre_eV": -4.2, "lower_mark_eV": -5.0, "upper_mark_eV": -1.4}, "F 2p": {"electrons_per_atom": 5.7, "centre_eV": -1.4, "lower_mark_eV": -3.7, "upper_mark_eV": -0.4}}, "states_at_the_fermi_level_per_eV_per_atom": 0.66, "mean_states_per_eV_per_atom_in_ranges_from_the_fermi_level": {"−1.5 to 0 eV": 1.78, "−0.3 to 0 eV": 0.64, "0 to 0.3 eV": 0.35, "0 to 1.5 eV": 0.069}, "shares_at_the_fermi_level_percent": {"F 2p": 85, "Zn 3d": 12, "Ba 5d": 1, "the rest": 3}, "states_at_the_fermi_level_per_eV_per_atom_of_its_element": {"Ba 5d": 0.02, "Zn 3d": 0.78, "F 2p": 0.81}}, "ground_state": {"method": "r²SCAN", "program": "our DFT code", "energy_above_hull_meV_per_atom": 86, "magnetic_order": "ferromagnetic"}, "notes_on_the_results": {"notes": ["Within 1.5 eV of the Fermi level the density of states, per eV and atom and averaged over about 0.1 eV, is highest (2.51) at −0.50 eV. It stays above half of that from −1.78 to −0.33 eV, which reaches beyond those 1.5 eV. Within 1.5 eV of the Fermi level it is lowest (0.000) at the upper end of that range."]}, "run_times": {"this_property": ["Our DFT code, r²SCAN single point with density of states, 2 runs (20 atoms, 6×6×6 k-mesh, 1,100-point k-mesh for the density of states, spin-polarised): 2.9 to 4.0 min each on 16 vCPUs (AMD EPYC).", "Of these, the runs added for the analysis of the shells (methods run: r²SCAN) used 63 vCPU-minutes.", "Of these, the runs added for the analysis of the Fermi level (methods run: r²SCAN) used 46 vCPU-minutes.", "A calculation may also rest on runs that weren't added for it."]}}